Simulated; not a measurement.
{"material": "amorphous Si₀.₆Sr₀.₄O₀.₉₇N₀.₄₂ on InGaSb₂", "family": "amorphous insulators on silicon, germanium and other cubic channels", "design": {"channel": "InGaSb2", "host": "Si", "guest": "Sr", "share": 0.4, "nitrogen": 0.3}, "what": "one cell of amorphous Si₀.₆Sr₀.₄O₀.₉₇N₀.₄₂", "formula": "Sr19N20O47Si29", "method": "Quenched from the melt with the learned potential PET-MAD, which also gave the vibrations, and relaxed with its cell in r²SCAN (our DFT code). The gap with vibrations is from one snapshot, so its difference from the gap at rest is noisy. A gap is at Γ. It passes over one filled level for every 20 anions, and up to as many empty ones that are spread over fewer than ten atoms. The optical permittivity is from r²SCAN in VASP.", "check_against_measurements": {"summary": "This method failed its check, against internal photoemission from one group on 12 channels and photoemission from seven groups on silicon. Between channels, a change in the insulator's conduction edge over the channel's valence edge was 0.68 eV off (root mean square), where 0.5 was allowed and predicting no change gives 0.70. A change of insulator was 0.69 eV off for electrons, against 0.64, and 0.87 for holes, against 0.92. Without silica, both were about twice as far off as predicting no change. Against internal photoemission, the conduction edges of insulators other than silica lay 0.5 eV too low on silicon, on average, and 0.5 eV too high on germanium. Barriers for holes were 0.7 eV too high on average, and Al₂O₃'s and HfO₂'s on silicon 0.9 to 2.3 eV too high. Nine of the alloy channels weren't compared, SiGe among them. The channel's gap, which the barrier for electrons subtracts, is unchecked, as are the density, the permittivity and the bonds.", "properties": {}}, "caveats": ["By our own rule, a cell is partly crystallised if its cations' strongest Bragg peak is over half a perfect crystal's. Glassy ones have 0.15 to 0.4 of it, and some lie between.", "The hybrid's gaps of these glasses can miss those of real films by about 2 eV either way. Silica's is 9.9 eV against a measured 8.9 (Afanas'ev and Stesmans, 2000)."], "quench_ps": 13.8, "partly_crystallised": false, "density_g_cm3": 3.259, "optical_permittivity_zz": 2.813, "gap_ev": {"r2scan": 3.451, "hse06": 4.303, "dielectric_dependent_pbe0": 5.906, "dielectric_dependent_pbe0_with_vibrations": 5.875}, "cations": {"Si": {"anions_around": 3.966, "median_bond_angstrom": 1.67}, "Sr": {"anions_around": 5.947, "median_bond_angstrom": 2.588}}, "largest_force_left_ev_angstrom": 0.027, "structure_from_learned_potential": {"lattice_angstrom": [[12.121, 0.0, 0.0], [0.0, 12.121, 0.0], [0.0, 0.0, 12.121]], "sites_fractional": [["Sr", 0.8251, 0.2399, 0.7014], ["Si", 0.3929, 0.9282, 0.1301], ["Si", 0.9151, 0.1269, 0.9969], ["Si", 0.2556, 0.4181, 0.683], ["Si", 0.6155, 0.0921, 0.6527], ["O", 0.4741, 0.3274, 0.1835], ["O", 0.7941, 0.7004, 0.0567], ["N", 0.9504, 0.2565, 0.987], ["Si", 0.7176, 0.0145, 0.8735], ["Sr", 0.4625, 0.6617, 0.1606], ["O", 0.374, 0.9699, 0.6403], ["N", 0.657, 0.1887, 0.5685], ["Si", 0.4382, 0.324, 0.3174], ["O", 0.1392, 0.8256, 0.3095], ["O", 0.9859, 0.1306, 0.7099], ["O", 0.0416, 0.5671, 0.0508], ["O", 0.5075, 0.1146, 0.7301], ["O", 0.4045, 0.9394, 0.8437], ["O", 0.9017, 0.6028, 0.5859], ["Si", 0.5134, 0.8854, 0.9245], ["O", 0.8878, 0.0957, 0.1304], ["Si", 0.0241, 0.4446, 0.7448], ["Si", 0.0042, 0.8173, 0.2944], ["Si", 0.7309, 0.5721, 0.0857], ["Sr", 0.2033, 0.8745, 0.9647], ["O", 0.9885, 0.0234, 0.9568], ["Sr", 0.2455, 0.1808, 0.1414], ["N", 0.6001, 0.9935, 0.9395], ["O", 0.7357, 0.588, 0.7398], ["Si", 0.4412, 0.3643, 0.0509], ["O", 0.765, 0.2742, 0.391], ["Sr", 0.9716, 0.9437, 0.7748], ["Si", 0.6102, 0.4695, 0.4705], ["O", 0.0207, 0.7784, 0.9874], ["O", 0.5555, 0.7841, 0.8442], ["N", 0.4866, 0.9971, 0.2213], ["N", 0.7889, 0.5662, 0.2141], ["Sr", 0.3961, 0.7523, 0.7378], ["N", 0.4455, 0.976, 0.4242], ["Sr", 0.6125, 0.5076, 0.8824], ["O", 0.2952, 0.3545, 0.7997], ["Si", 0.0749, 0.3042, 0.9622], ["N", 0.4477, 0.8399, 0.0383], ["Si", 0.2373, 0.7546, 0.245], ["Si", 0.4691, 0.9223, 0.5515], ["N", 0.7244, 0.4692, 0.5444], ["O", 0.3725, 0.4814, 0.0602], ["O", 0.9353, 0.2148, 0.5216], ["N", 0.9746, 0.72, 0.1984], ["Si", 0.0009, 0.1066, 0.5804], ["Si", 0.9894, 0.679, 0.6593], ["O", 0.1671, 0.2164, 0.9169], ["O", 0.3113, 0.1307, 0.7979], ["O", 0.0899, 0.1245, 0.2391], ["O", 0.1206, 0.3907, 0.6651], ["O", 0.6903, 0.7608, 0.4978], ["Si", 0.9709, 0.0754, 0.237], ["Sr", 0.7084, 0.7879, 0.7065], ["O", 0.3119, 0.3749, 0.5727], ["O", 0.1314, 0.3596, 0.0723], ["N", 0.5457, 0.5862, 0.4404], ["O", 0.7806, 0.7973, 0.2574], ["O", 0.5605, 0.3601, 0.9916], ["N", 0.8904, 0.4275, 0.719], ["N", 0.3491, 0.8408, 0.2401], ["Sr", 0.7964, 0.9297, 0.4169], ["Sr", 0.5793, 0.1626, 0.0546], ["O", 0.7838, 0.4892, 0.9968], ["Si", 0.8067, 0.5157, 0.6491], ["Si", 0.8951, 0.2415, 0.3942], ["Si", 0.4577, 0.8871, 0.3152], ["N", 0.2785, 0.5576, 0.7011], ["O", 0.9536, 0.7972, 0.4138], ["O", 0.7127, 0.0682, 0.7459], ["O", 0.1257, 0.098, 0.5347], ["O", 0.5406, 0.7835, 0.3368], ["O", 0.9663, 0.939, 0.2464], ["Si", 0.3993, 0.0417, 0.7556], ["Sr", 0.3409, 0.558, 0.4812], ["Si", 0.1743, 0.6515, 0.7213], ["Sr", 0.8623, 0.8937, 0.0554], ["O", 0.5907, 0.9683, 0.598], ["N", 0.0506, 0.5846, 0.7541], ["O", 0.604, 0.5907, 0.0604], ["Sr", 0.2114, 0.4938, 0.1987], ["O", 0.2196, 0.7253, 0.8267], ["N", 0.3732, 0.2556, 0.9912], ["N", 0.1967, 0.714, 0.1172], ["O", 0.065, 0.4048, 0.8696], ["O", 0.9421, 0.9871, 0.5571], ["O", 0.6014, 0.1356, 0.3556], ["N", 0.1151, 0.7315, 0.6194], ["Si", 0.8332, 0.6977, 0.1899], ["Si", 0.4741, 0.0885, 0.3358], ["Si", 0.2952, 0.2407, 0.878], ["Sr", 0.2092, 0.2534, 0.4535], ["N", 0.5572, 0.3512, 0.4098], ["O", 0.9095, 0.762, 0.7251], ["O", 0.2957, 0.0036, 0.0832], ["O", 0.3361, 0.4098, 0.3333], ["N", 0.3854, 0.194, 0.3367], ["N", 0.4696, 0.7829, 0.5492], ["O", 0.8941, 0.1139, 0.3415], ["Si", 0.5655, 0.7241, 0.4627], ["Si", 0.0607, 0.6946, 0.0856], ["O", 0.2723, 0.6471, 0.3158], ["O", 0.7855, 0.1112, 0.9447], ["Si", 0.645, 0.236, 0.4398], ["Sr", 0.9005, 0.6219, 0.8942], ["Sr", 0.9203, 0.4015, 0.1407], ["Sr", 0.8151, 0.6276, 0.4135], ["Sr", 0.2181, 0.5313, 0.9321], ["Sr", 0.1247, 0.8982, 0.5015], ["O", 0.7943, 0.9071, 0.8593], ["O", 0.9692, 0.3279, 0.3296]]}, "structure_after_r2scan": {"lattice_angstrom": [[12.245, 0.031, -0.463], [0.031, 12.008, -0.113], [-0.463, -0.113, 12.187]], "sites_fractional": [["Sr", 0.8401, 0.2435, 0.7145], ["Si", 0.3902, 0.9213, 0.1283], ["Si", 0.9281, 0.1293, 0.995], ["Si", 0.2509, 0.4217, 0.6821], ["Si", 0.6122, 0.1081, 0.6667], ["O", 0.4664, 0.3218, 0.189], ["O", 0.7916, 0.6975, 0.0421], ["N", 0.944, 0.2532, 0.9421], ["Si", 0.7139, 0.0226, 0.8856], ["Sr", 0.4795, 0.6609, 0.1483], ["O", 0.3793, 0.9681, 0.6384], ["N", 0.6557, 0.2023, 0.585], ["Si", 0.4354, 0.318, 0.32], ["O", 0.1456, 0.8255, 0.3056], ["O", 0.9955, 0.1324, 0.7105], ["O", 0.0328, 0.5551, 0.0583], ["O", 0.5, 0.1282, 0.7294], ["O", 0.4073, 0.9513, 0.8441], ["O", 0.8968, 0.6079, 0.5899], ["Si", 0.5138, 0.8917, 0.9268], ["O", 0.9427, 0.1415, 0.1319], ["Si", 0.0284, 0.4503, 0.7443], ["Si", 0.0108, 0.8268, 0.2823], ["Si", 0.727, 0.5729, 0.0698], ["Sr", 0.1818, 0.8732, 0.9644], ["O", 0.9964, 0.0189, 0.9613], ["Sr", 0.2421, 0.176, 0.1412], ["N", 0.6028, 0.9981, 0.9501], ["O", 0.7291, 0.5783, 0.7332], ["Si", 0.4371, 0.3606, 0.056], ["O", 0.7595, 0.2559, 0.399], ["Sr", 0.9582, 0.9481, 0.7679], ["Si", 0.6125, 0.4681, 0.4654], ["O", 0.0128, 0.7638, 0.9808], ["O", 0.5541, 0.7934, 0.8443], ["N", 0.4819, 0.9912, 0.2275], ["N", 0.7772, 0.5768, 0.2047], ["Sr", 0.394, 0.7587, 0.7362], ["N", 0.4448, 0.9689, 0.4275], ["Sr", 0.6157, 0.4664, 0.8701], ["O", 0.2938, 0.3611, 0.802], ["Si", 0.0716, 0.3015, 0.9492], ["N", 0.4509, 0.843, 0.0354], ["Si", 0.2387, 0.7485, 0.2438], ["Si", 0.4771, 0.9229, 0.5573], ["N", 0.7337, 0.4664, 0.5312], ["O", 0.3715, 0.4807, 0.0645], ["O", 0.9428, 0.2183, 0.5199], ["N", 0.9701, 0.7254, 0.19], ["Si", 0.0055, 0.1089, 0.5818], ["Si", 0.9827, 0.6855, 0.6701], ["O", 0.164, 0.2175, 0.9032], ["O", 0.3066, 0.136, 0.7872], ["O", 0.1149, 0.1302, 0.2819], ["O", 0.1171, 0.3948, 0.6655], ["O", 0.7004, 0.7551, 0.495], ["Si", 0.9951, 0.0878, 0.2464], ["Sr", 0.697, 0.7818, 0.71], ["O", 0.3047, 0.3722, 0.5766], ["O", 0.1186, 0.339, 0.0743], ["N", 0.5429, 0.5838, 0.4416], ["O", 0.7811, 0.8149, 0.2349], ["O", 0.5564, 0.3521, 0.0078], ["N", 0.8944, 0.4345, 0.7206], ["N", 0.3521, 0.8286, 0.2322], ["Sr", 0.7967, 0.9312, 0.4095], ["Sr", 0.565, 0.1528, 0.0758], ["O", 0.7808, 0.4793, 0.9928], ["Si", 0.8063, 0.5169, 0.6449], ["Si", 0.8904, 0.2404, 0.3939], ["Si", 0.4564, 0.8805, 0.3169], ["N", 0.2727, 0.5637, 0.6952], ["O", 0.9597, 0.8128, 0.3976], ["O", 0.7047, 0.1007, 0.7731], ["O", 0.1277, 0.0938, 0.5434], ["O", 0.543, 0.7795, 0.3407], ["O", 0.9845, 0.9506, 0.2269], ["Si", 0.3984, 0.0487, 0.7529], ["Sr", 0.3441, 0.5481, 0.4815], ["Si", 0.1723, 0.6583, 0.723], ["Sr", 0.8653, 0.8915, 0.0439], ["O", 0.5933, 0.9798, 0.6126], ["N", 0.0546, 0.5908, 0.7598], ["O", 0.6013, 0.5878, 0.0284], ["Sr", 0.2118, 0.4885, 0.1938], ["O", 0.2278, 0.7297, 0.8302], ["N", 0.3662, 0.252, 0.9935], ["N", 0.1897, 0.7061, 0.1159], ["O", 0.0723, 0.4125, 0.8709], ["O", 0.9401, 0.991, 0.555], ["O", 0.5995, 0.123, 0.374], ["N", 0.1004, 0.7449, 0.6319], ["Si", 0.8283, 0.7051, 0.1794], ["Si", 0.4727, 0.081, 0.3426], ["Si", 0.2898, 0.2428, 0.8733], ["Sr", 0.2171, 0.2326, 0.4495], ["N", 0.5564, 0.3463, 0.4111], ["O", 0.9006, 0.7606, 0.7364], ["O", 0.2884, 0.996, 0.0835], ["O", 0.3337, 0.4026, 0.3347], ["N", 0.3863, 0.1879, 0.3369], ["N", 0.4892, 0.7826, 0.5582], ["O", 0.9025, 0.1134, 0.3347], ["Si", 0.5724, 0.7217, 0.4657], ["Si", 0.0531, 0.6862, 0.0851], ["O", 0.2688, 0.6431, 0.3206], ["O", 0.7945, 0.0951, 0.9776], ["Si", 0.6439, 0.2319, 0.4515], ["Sr", 0.8957, 0.6056, 0.8897], ["Sr", 0.9184, 0.3865, 0.1292], ["Sr", 0.8226, 0.6202, 0.4067], ["Sr", 0.2206, 0.5461, 0.9333], ["Sr", 0.1214, 0.8969, 0.5039], ["O", 0.7847, 0.9163, 0.8497], ["O", 0.9453, 0.3333, 0.326]]}, "run_times": ["r²SCAN and HSE06 on the channel's crystal in our DFT code (8 atoms): 296 s on 16 vCPUs (Intel Xeon).", "melt, quench and vibrations of the glass with PET-MAD, 6 runs (115 atoms): 3,086 to 3,284 s each on 4 vCPUs (AMD EPYC).", "r²SCAN relaxation of the glass in our DFT code, 6 runs (115 atoms): 226 to 850 s each on 16 vCPUs (AMD EPYC, Intel Xeon).", "levels of the glass in our DFT code, once with HSE06 and twice with dielectric-dependent PBE0, 6 runs (115 atoms): 249 to 459 s each on 16 vCPUs (AMD EPYC, Intel Xeon).", "melt and quench of the insulator on the channel with PET-MAD, 10 runs (285 atoms): 802 to 4,012 s each on 16 vCPUs (AMD EPYC, Intel Xeon).", "r²SCAN relaxation of the stack in our DFT code, 10 runs (285 atoms): 461 to 1,709 s each on 16 vCPUs (AMD EPYC, Intel Xeon)."]}